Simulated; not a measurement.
{"formula": "C10H12BrNO4", "space_group": "P-1", "property": "electric field gradients and quadrupole couplings", "method": {"name": "r²SCAN+rVV10", "program": "dft", "known_error": "In our tests on 74 crystals, 83 quadrupole couplings of various elements lay typically 10% from the measured ones, and within 25% four times in five, though small ones can be far off."}, "notes": ["The gradients are for atoms at rest. Vzz is the tensor's principal value of largest size. A coupling is the size of eQVzz/h, for the isotope's tabulated quadrupole moment Q (Stone, IAEA, INDC(NDS)-0833, 2021). A site's number counts its element's sites in the structure's order.", "Our tests had no ²H, and no ¹⁴N in a molecule. Where water or a CH₃, NH₃ or NH₄ group turns, a measured coupling is an average, and can be far smaller.", "The remaining notes are on the crystal's structure and ground state.", "In a crystal of molecules, the gap in r²SCAN+rVV10 was typically 35 to 45% narrower than by G₀W₀ in our tests."], "caution": "Some of these results are doubtful; see the notes after them.", "structure": {"cell": {"a": 6.909, "b": 9.638, "c": 10.242, "alpha": 124.69, "beta": 99.51, "gamma": 93.4}, "sites": [["C", "2i", -0.0011, 0.2923, 0.2761], ["C", "2i", 0.0591, 0.534, 0.2622], ["C", "2i", 0.1043, 0.4524, 0.3362], ["C", "2i", 0.0954, 0.5489, 0.8778], ["C", "2i", 0.1563, 0.7882, 0.8628], ["C", "2i", 0.2026, 0.7103, 0.9417], ["C", "2i", 0.3753, 0.272, 0.0529], ["C", "2i", 0.3251, 0.9764, 0.233], ["C", "2i", 0.3705, 0.8056, 0.0966], ["C", "2i", 0.4514, 0.2383, 0.7127], ["H", "2i", 0.0346, 0.2348, 0.3399], ["H", "2i", 0.1433, 0.659, 0.3127], ["H", "2i", 0.1333, 0.4877, 0.9375], ["H", "2i", 0.2458, 0.9095, 0.9065], ["H", "2i", 0.2236, 0.2151, 0.0349], ["H", "2i", 0.3155, 0.171, 0.7091], ["H", "2i", 0.2885, 0.0549, 0.1908], ["H", "2i", 0.3701, 0.3783, 0.0421], ["H", "2i", 0.4188, 0.3466, 0.7114], ["H", "2i", 0.5078, 0.1506, 0.6053], ["H", "2i", 0.4648, 0.3195, 0.1741], ["H", "2i", 0.4516, 0.0478, 0.3386], ["O", "2i", 0.3151, 0.4599, 0.5406], ["O", "2i", 0.3388, 0.6896, 0.5484], ["O", "2i", 0.4003, 0.693, 0.1402], ["O", "2i", 0.453, 0.1377, 0.9261], ["N", "2i", 0.2647, 0.5399, 0.485], ["Br", "2i", 0.0971, 0.9421, 0.308]], "relaxed_in": "r²SCAN+rVV10", "starting_structure": "a measured one from the Crystallography Open Database"}, "values": {"sites": {"C1": {"Vzz_1e21_V_per_m2": 3.29, "asymmetry": 0.26}, "C2": {"Vzz_1e21_V_per_m2": 3.45, "asymmetry": 0.24}, "C3": {"Vzz_1e21_V_per_m2": -3.11, "asymmetry": 0.63}, "C4": {"Vzz_1e21_V_per_m2": 3.16, "asymmetry": 0.15}, "C5": {"Vzz_1e21_V_per_m2": 3.04, "asymmetry": 0.1}, "C6": {"Vzz_1e21_V_per_m2": 3.06, "asymmetry": 0.36}, "C7": {"Vzz_1e21_V_per_m2": 4.43, "asymmetry": 0.02}, "C8": {"Vzz_1e21_V_per_m2": 4.55, "asymmetry": 0.26}, "C9": {"Vzz_1e21_V_per_m2": -2.75, "asymmetry": 0.88}, "C10": {"Vzz_1e21_V_per_m2": 4.3, "asymmetry": 0.13}, "H1": {"Vzz_1e21_V_per_m2": 2.82, "asymmetry": 0.03, "isotope": "2H", "quadrupole_coupling_size_MHz": 0.195, "highest_NQR_line_MHz": 0.148}, "H2": {"Vzz_1e21_V_per_m2": 2.85, "asymmetry": 0.04, "isotope": "2H", "quadrupole_coupling_size_MHz": 0.197, "highest_NQR_line_MHz": 0.15}, "H3": {"Vzz_1e21_V_per_m2": 2.88, "asymmetry": 0.04, "isotope": "2H", "quadrupole_coupling_size_MHz": 0.199, "highest_NQR_line_MHz": 0.151}, "H4": {"Vzz_1e21_V_per_m2": 2.78, "asymmetry": 0.06, "isotope": "2H", "quadrupole_coupling_size_MHz": 0.192, "highest_NQR_line_MHz": 0.147}, "H5": {"Vzz_1e21_V_per_m2": 2.78, "asymmetry": 0.09, "isotope": "2H", "quadrupole_coupling_size_MHz": 0.192, "highest_NQR_line_MHz": 0.148}, "H6": {"Vzz_1e21_V_per_m2": 2.73, "asymmetry": 0.07, "isotope": "2H", "quadrupole_coupling_size_MHz": 0.188, "highest_NQR_line_MHz": 0.145}, "H7": {"Vzz_1e21_V_per_m2": 2.79, "asymmetry": 0.05, "isotope": "2H", "quadrupole_coupling_size_MHz": 0.193, "highest_NQR_line_MHz": 0.147}, "H8": {"Vzz_1e21_V_per_m2": 2.66, "asymmetry": 0.08, "isotope": "2H", "quadrupole_coupling_size_MHz": 0.184, "highest_NQR_line_MHz": 0.142}, "H9": {"Vzz_1e21_V_per_m2": 2.75, "asymmetry": 0.09, "isotope": "2H", "quadrupole_coupling_size_MHz": 0.19, "highest_NQR_line_MHz": 0.147}, "H10": {"Vzz_1e21_V_per_m2": 2.71, "asymmetry": 0.08, "isotope": "2H", "quadrupole_coupling_size_MHz": 0.188, "highest_NQR_line_MHz": 0.145}, "H11": {"Vzz_1e21_V_per_m2": 2.62, "asymmetry": 0.09, "isotope": "2H", "quadrupole_coupling_size_MHz": 0.181, "highest_NQR_line_MHz": 0.14}, "H12": {"Vzz_1e21_V_per_m2": 2.79, "asymmetry": 0.04, "isotope": "2H", "quadrupole_coupling_size_MHz": 0.193, "highest_NQR_line_MHz": 0.146}, "O1": {"Vzz_1e21_V_per_m2": -22.1, "asymmetry": 0.66, "isotope": "17O", "quadrupole_coupling_size_MHz": 13.7, "highest_NQR_line_MHz": 3.84}, "O2": {"Vzz_1e21_V_per_m2": -22.1, "asymmetry": 0.66, "isotope": "17O", "quadrupole_coupling_size_MHz": 13.7, "highest_NQR_line_MHz": 3.83}, "O3": {"Vzz_1e21_V_per_m2": 18.2, "asymmetry": 0.9, "isotope": "17O", "quadrupole_coupling_size_MHz": 11.3, "highest_NQR_line_MHz": 3.03}, "O4": {"Vzz_1e21_V_per_m2": 18.3, "asymmetry": 0.97, "isotope": "17O", "quadrupole_coupling_size_MHz": 11.3, "highest_NQR_line_MHz": 3.01}, "N": {"Vzz_1e21_V_per_m2": -2.42, "asymmetry": 0.08, "isotope": "14N", "quadrupole_coupling_size_MHz": 1.2, "highest_NQR_line_MHz": 0.924}, "Br": {"Vzz_1e21_V_per_m2": 73.6, "asymmetry": 0.01, "Vzz_axis": "towards a neighbouring C", "isotope": "79Br", "quadrupole_coupling_size_MHz": 549, "highest_NQR_line_MHz": 275}}}, "ground_state": {"method": "r²SCAN+rVV10", "program": "dft", "energy_above_hull_meV_per_atom": 389, "magnetic_order": "none"}, "notes_on_the_results": {"notes": ["By Löwdin's projections, Br's p orbital along the axis of Vzz holds 1.23 electrons, and the two across it 1.96 each on average. These counts move charge from anions to cations, so they compare only between sites with like neighbours, and to about 0.03 electron. In our tests such counts followed large changes of a gradient, but not always those of about 10%.", "Where the asymmetry is near 1, Vzz's sign and axis say little.", "The remaining notes are on the crystal's structure and ground state.", "The crystal's relaxation moved far from the starting structure.", "Its volume ends 10% smaller than in the measured structure from which it began. The calculation leaves out thermal and zero-point expansion."]}, "run_times": {"this_property": ["r²SCAN+rVV10 single point with electric field gradients (56 atoms, 80 k-points): 26 s on 16 vCPUs (AMD EPYC).", "r²SCAN+rVV10 single point (56 atoms, 80 k-points): 39 s on 16 vCPUs (AMD EPYC).", "Together these used 17 vCPU-minutes."]}}